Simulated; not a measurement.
{"formula": "CaNb2O(P4O13)(P2O7)", "space_group": "C2/m", "property": "refractive index and optical absorption", "method": {"name": "r²SCAN by independent particles, moved to HSE06's gap, without excitons, local fields, phonons or spin–orbit coupling", "program": "dft", "known_error": "In our tests on 54 crystals with direct gaps over 1.2 eV, it missed the refractive index measured below the gap by 3% on average, while Abbe numbers were about a quarter too high, and absorption near the edge was often only half the measured."}, "notes": ["The onsets share the error of HSE06's gap. In our tests on 35 oxides of early transition metals to which it gave over 4 eV, HSE06's gap was always wider than the measured one, mostly an edge of absorption, by 1.0 eV on average.", "Coordinates of k are in the reciprocal axes of the conventional cell.", "The remaining notes are on the crystal's structure and ground state.", "The gap in r²SCAN is typically 20 to 30% too narrow, by our tests."], "structure": {"cell": {"a": 13.336, "b": 10.656, "c": 12.419, "beta": 96.1}, "sites": [["Ca", "4i", 0.2247, 0, 0.6363], ["Nb", "4g", 0, 0.2449, 0], ["Nb", "4i", 0.2862, 0, 0.3215], ["P", "4i", 0.1402, 0, 0.9091], ["P", "4i", 0.3431, 0, 0.0428], ["P", "8j", 0.0602, 0.2632, 0.6027], ["P", "8j", 0.1101, 0.2399, 0.2674], ["O", "4h", 0, 0.3302, 0.5], ["O", "4i", 0.1265, 0, 0.7897], ["O", "4i", 0.2593, 0, 0.9424], ["O", "4i", 0.2774, 0, 0.4589], ["O", "4i", 0.2971, 0, 0.1459], ["O", "8j", 0.0237, 0.1946, 0.3381], ["O", "8j", 0.0571, 0.2394, 0.1498], ["O", "8j", 0.0946, 0.3817, 0.9726], ["O", "8j", 0.0987, 0.116, 0.9647], ["O", "8j", 0.1018, 0.3692, 0.6756], ["O", "8j", 0.1308, 0.1688, 0.5689], ["O", "8j", 0.1506, 0.3639, 0.3005], ["O", "8j", 0.1845, 0.1317, 0.2778]], "relaxed_in": "r²SCAN", "starting_structure": "a measured one from the Crystallography Open Database"}, "values": {"refractive_index_at_long_wavelengths": 1.68, "electronic_permittivity": 2.82, "refractive_index_at_589_nm": 1.71, "refractive_index_at_589_nm_by_polarisation": {"at 7° from a": 1.67, "along b": 1.71, "nearly perpendicular to the ab plane": 1.74}, "birefringence_at_long_wavelengths": 0.063, "birefringence_at_589_nm": 0.071, "abbe_number": 30, "onset_of_direct_absorption_at_1_per_μm_eV": 4.47, "onset_above_band_gap_eV": 0.42, "onset_of_direct_absorption_at_10_per_μm_eV": 4.84, "direct_absorption_at_589_nm_per_μm": 0, "efficiency_of_an_ideal_solar_cell_0.5_μm_thick_by_direct_absorption_percent": 0.0}, "ground_state": {"method": "r²SCAN", "program": "dft", "energy_above_hull_meV_per_atom": 0, "magnetic_order": "none"}, "notes_on_the_results": {"notes": ["Every transition is moved up by 1.07 eV, which makes the least direct gap 4.05 eV, as in HSE06. That is also its band gap.", "The transition across r²SCAN's least direct gap, at the zone-boundary point k = (0, 0, 0.5), is forbidden or nearly so: its Kane energy 2|p|²/m is under 0.01 eV. The first transition at that point whose mean Kane energy is 1 eV or more lies 1.16 eV higher.", "Direct absorption that is under 1 per μm, but can still matter in a thick piece, begins at the least direct gap of 4.05 eV.", "Some polarisation reaches 1 per μm at 4.38 eV, and at 4.76 eV all of them do, a spread of 0.38 eV. The first polarisation lies along b and the last at 39° from c, 90° apart.", "Up to 11 eV, the mean ε₂, smoothed, has peaks of 1.8 at 4.9 eV, 2.0 at 5.3 eV and 2.0 at 7.0 eV."]}, "run_times": {"this_property": ["HSE06 single point with band energies (60 atoms, 12 k-points, bands at 3 k-points): 56 s on 32 vCPUs (AMD EPYC).", "r²SCAN single point with independent-particle optics, 2 runs (60 atoms, 24 k-points): 35 s (1 k-point for the optics, 125 empty bands) and 14 min (214 empty bands) on 16 vCPUs (AMD EPYC).", "Together these used 4.4 vCPU-hours."]}}